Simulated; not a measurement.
{"formula": "CaTcO3", "space_group": "Pnma", "property": "band gap", "method": {"name": "HSE06, without phonons or spin–orbit coupling", "program": "dft", "known_error": "In our one test on a magnet of a 4d or 5d metal HSE06's gap was about 2 eV wider than the measured one, and in 44 magnetic insulators of 3d metals it missed by 0.7 eV on average."}, "notes": ["HSE06's band edges were sought on its k-mesh, at points where the ground state's bands lie at or near their edges, and where its own levels pointed to a narrower gap. So a place that symmetry doesn't fix is usually taken from those bands, and is only rough.", "Excitations within a partly filled d shell can absorb light far below this gap.", "Coordinates of k are in the reciprocal axes of the conventional cell.", "The remaining notes are on the crystal's structure and ground state.", "r²SCAN can choose the wrong magnetic order, or give one to a crystal that really has none."], "values": {"band_gap_eV": 2.59, "gap_type": "indirect", "valence_top_at": "near k = (0.37, 0.04, 0.36)", "conduction_bottom_at": "near k = (0.23, 0, 0.23)", "least_direct_gap_eV": 2.63, "least_direct_gap_at": "Γ"}, "structure": {"cell": {"a": 5.559, "b": 7.723, "c": 5.397}, "sites": [["Ca", "4c", 0.0539, 0.25, 0.4869], ["Tc", "4a", 0, 0, 0], ["O", "4c", 0.4728, 0.25, 0.5925], ["O", "8d", 0.2041, 0.5476, 0.7007]], "relaxed_in": "r²SCAN", "starting_structure": "a measured one from the Crystallography Open Database"}, "ground_state": {"method": "r²SCAN", "program": "dft", "energy_above_hull_meV_per_atom": 0, "band_gap_eV": 1.36, "magnetic_order": "antiferromagnetic"}, "notes_on_the_results": {"notes": ["At their nearest, the two edges' k-points lie 0.23 Å⁻¹ apart."]}, "run_times": {"this_property": ["HSE06 single point with band energies (20 atoms, 32 k-points, bands at 5 k-points, spin-polarised): 59 s on 16 vCPUs (Intel Xeon)."]}}